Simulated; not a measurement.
{"formula": "Sr2Cu3Ge", "space_group": "Fmmm", "property": "electric field gradients and quadrupole couplings", "method": {"name": "r²SCAN", "program": "dft", "known_error": "In our tests on 74 crystals, 83 quadrupole couplings of various elements lay typically 10% from the measured ones, and within 25% four times in five, though small ones can be far off."}, "notes": ["The gradients are for atoms at rest. Vzz is the tensor's principal value of largest size. A coupling is the size of eQVzz/h, for the isotope's tabulated quadrupole moment Q (Stone, IAEA, INDC(NDS)-0833, 2021). A site's number counts its element's sites in the structure's order."], "caution": "Some of these results are doubtful; see the notes after them.", "structure": {"cell": {"a": 8.497, "b": 8.635, "c": 14.826}, "sites": [["Sr", "8f", 0.25, 0.25, 0.25], ["Sr", "8h", 0, 0.2407, 0], ["Cu", "8i", 0, 0, 0.1682], ["Cu", "16n", 0.2464, 0, 0.4164], ["Ge", "8i", 0, 0, 0.3348]], "relaxed_in": "r²SCAN", "starting_structure": "a calculated one from the Alexandria database"}, "values": {"sites": {"Sr1": {"Vzz_1e21_V_per_m2": 3.59, "asymmetry": 0.97, "isotope": "87Sr", "quadrupole_coupling_size_MHz": 26.5, "highest_NQR_line_MHz": 4.06}, "Sr2": {"Vzz_1e21_V_per_m2": 5.45, "asymmetry": 0.86, "isotope": "87Sr", "quadrupole_coupling_size_MHz": 40.2, "highest_NQR_line_MHz": 6.28}, "Cu1": {"Vzz_1e21_V_per_m2": 6.18, "asymmetry": 0.65, "Vzz_axis": "along b", "isotope": "63Cu", "quadrupole_coupling_size_MHz": 32.9, "highest_NQR_line_MHz": 17.6}, "Cu2": {"Vzz_1e21_V_per_m2": 6.6, "asymmetry": 0.67, "Vzz_axis": "along b", "isotope": "63Cu", "quadrupole_coupling_size_MHz": 35.1, "highest_NQR_line_MHz": 18.8}, "Ge": {"Vzz_1e21_V_per_m2": 1.52, "asymmetry": 0.25, "isotope": "73Ge", "quadrupole_coupling_size_MHz": 7.18, "highest_NQR_line_MHz": 1.19}}}, "ground_state": {"method": "r²SCAN", "program": "dft", "energy_above_hull_meV_per_atom": 105, "magnetic_order": "none"}, "notes_on_the_results": {"notes": ["By Löwdin's projections, Cu1's d orbitals hold 9.77 electrons, and dxy + dx²−y² − (dxz + dyz)/2 − dz² is −0.04, with z along the axis of Vzz; Cu2's d orbitals hold 9.77 electrons, and dxy + dx²−y² − (dxz + dyz)/2 − dz² is −0.03, with z along the axis of Vzz. These counts move charge from anions to cations, so they compare only between sites with like neighbours, and to about 0.03 electron. A positive imbalance makes Vzz more positive, but uneven p orbitals, which aren't counted, often outweigh it.", "At Sr1, Sr2 and Ge, a coarser mesh of k-points may change the gradient by up to a quarter, or by 0.04 × 10²¹ V/m² where it is small.", "Where the asymmetry is near 1, Vzz's sign and axis say little."]}, "run_times": {"this_property": ["r²SCAN single point with electric field gradients, 2 runs (12 atoms): 13 s (360 k-points) and 80 s (864 k-points) on 16 vCPUs.", "r²SCAN single point (12 atoms, 360 k-points): 33 s on 16 vCPUs (Intel Xeon).", "Together these used 34 vCPU-minutes."]}}